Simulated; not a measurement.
{"formula": "C9H11FN2O5", "space_group": "P2_1", "property": "orbital make-up of the electronic states", "method": {"name": "r²SCAN+rVV10, with Löwdin's projections of the states", "program": "our DFT code", "known_error": "In our tests on 61 crystals, our DFT code and VASP agreed within 0.05 eV on a centre and 1 point on a share nine times in ten, but another choice of orbitals often changes a share by 10 to 60% of itself, and typically moves a centre by 0.1 eV, or by 0.3 for an early metal's d and 0.7 for a metal's p."}, "notes": ["Our DFT code projects the states on free atoms' orbitals, made orthogonal by Löwdin's method, and our own script averages over energy, so counts and shares are approximate.", "A shell's centre is the mean energy of the middle 80% of its filled states, over all its element's atoms, and its marks are the means around their 10% and 90% points. Its count includes its share of the bonds, so a formally empty shell has one too.", "Energies are from the valence-band top, and states are counted down to −12 eV. A shell may have gaps between its marks, so its centre is a mean and needn't be a level. Weight in a distant band can pull a mark far out, and the centre too.", "The shares of the highest filled and the lowest empty state are means over any states that are degenerate with them. Those within 0.3 eV can differ, since a flatter band nearby can outweigh that state.", "The rest of the states lies in shells that aren't named, such as most elements' outer s, or in no orbital, as between the atoms.", "The remaining notes are on the crystal's structure and ground state.", "In a crystal of molecules, the gap in r²SCAN+rVV10 was typically 35 to 45% narrower than by G₀W₀ in our tests."], "caution": "Some of these results are doubtful; see the notes after them.", "values": {"filled_shells": {"C 2p": {"electrons_per_atom": 2.4, "centre_eV": -5.6, "lower_mark_eV": -9.2, "upper_mark_eV": -1.6}, "H 1s": {"electrons_per_atom": 0.6, "centre_eV": -5.75, "lower_mark_eV": -9.4, "upper_mark_eV": -1.9}, "O 2p": {"electrons_per_atom": 4.6, "centre_eV": -3.42, "lower_mark_eV": -7.7, "upper_mark_eV": -0.9}, "N 2p": {"electrons_per_atom": 3.3, "centre_eV": -5.56, "lower_mark_eV": -10.3, "upper_mark_eV": -1.0}, "F 2p": {"electrons_per_atom": 5.3, "centre_eV": -4.96, "lower_mark_eV": -8.4, "upper_mark_eV": -2.5}}, "shares_within_0.3_eV_of_the_valence_band_top_percent": {"C 2p": 43, "O 2p": 31, "N 2p": 21, "H 1s": 2, "the rest": 2}, "shares_within_0.3_eV_of_the_conduction_band_bottom_percent": {"C 2p": 66, "N 2p": 16, "O 2p": 12, "H 1s": 1, "the rest": 5}, "shares_of_the_highest_filled_state_percent": {"C 2p": 39, "O 2p": 35, "N 2p": 20, "H 1s": 3, "the rest": 2}, "shares_of_the_lowest_empty_state_percent": {"C 2p": 66, "N 2p": 15, "O 2p": 12, "H 1s": 2, "the rest": 6}}, "structure": {"cell": {"a": 6.193, "b": 7.239, "c": 10.771, "beta": 93.34}, "sites": [["C", "2a", 0.047, 0, 0.1499], ["C", "2a", 0.0802, 0.6698, 0.1433], ["C", "2a", 0.2082, 0.4273, 0.5659], ["C", "2a", 0.2255, 0.2423, 0.6321], ["C", "2a", 0.2231, 0.027, 0.0843], ["C", "2a", 0.2415, 0.3034, 0.7687], ["C", "2a", 0.3167, 0.7489, 0.6447], ["C", "2a", 0.3313, 0.8714, 0.0369], ["C", "2a", 0.3635, 0.5447, 0.6457], ["H", "2a", 0.0466, 0.6136, 0.8172], ["H", "2a", 0.0874, 0.1519, 0.6099], ["H", "2a", 0.16, 0.7801, 0.6817], ["H", "2a", 0.2443, 0.4204, 0.468], ["H", "2a", 0.2809, 0.164, 0.0649], ["H", "2a", 0.314, 0.7968, 0.5485], ["H", "2a", 0.329, 0.2011, 0.8269], ["H", "2a", 0.3406, 0.5856, 0.0479], ["H", "2a", 0.4535, 0.0548, 0.6511], ["H", "2a", 0.4715, 0.8362, 0.8009], ["H", "2a", 0.472, 0.0222, 0.3828], ["O", "2a", 0.0216, 0.5154, 0.1724], ["O", "2a", 0.3508, 0.4719, 0.7712], ["O", "2a", 0.4243, 0.1675, 0.6008], ["O", "2a", 0.4854, 0.8482, 0.7114], ["O", "2a", 0.4853, 0.8788, 0.9671], ["N", "2a", 0.0284, 0.3285, 0.824], ["N", "2a", 0.2563, 0.7012, 0.0733], ["F", "2a", -0.0043, 0.4935, 0.5737]], "relaxed_in": "r²SCAN+rVV10", "starting_structure": "a measured one from the Crystallography Open Database"}, "ground_state": {"method": "r²SCAN+rVV10", "program": "our DFT code", "energy_above_hull_meV_per_atom": 245, "magnetic_order": "none"}, "notes_on_the_results": {"notes": ["What a shell has below the lowest energy that is counted, as in the 2s bands of N, O and F, is left out, so its count can be short. That limit may run through a band here, so the marks and centres of N 2p may depend on it."]}, "run_times": {"this_property": ["Our DFT code, r²SCAN+rVV10 single point with density of states (56 atoms, 48 k-points, 432-point k-mesh for the density of states): 3.2 min on 16 vCPUs (Intel Xeon)."]}}